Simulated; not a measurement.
{"formula": "Sr4Se3S", "space_group": "P4/mmm", "property": "point defect", "of": {"defect": "interstitial H"}, "method": {"name": "DD-RSH-CAM supercell at one k-point, with the atoms held where r²SCAN+rVV10 left them after a search in PBEsol, and corrected for its size", "program": "VASP 6.6.1, with our DFT code for the band gap and the permittivities, and pydefect 0.10.1 for the correction", "known_error": "Hydrogen's levels were 0.13 eV from measured ones on average in eight semiconductors, though in wide gaps it came out deep where a shallow state is also seen."}, "notes": ["Charges from +1 to −1 were calculated, in a supercell of 48 atoms whose images lie 9.8 Å apart. There, at one mean-value k-point, away from Γ, VASP relaxed eleven defect structures with PBEsol, and then, with r²SCAN+rVV10, the best at each charge that the defect held. A relaxation stops, often at its first step in the second functional, once it is predicted to gain under 4 meV more in the first or 8 meV in the second, and that gain is counted. One that runs out of steps may have up to 50 meV left. The size correction (after Kumagai and Oba) uses a static permittivity of 10.3 to 10.5 by axis.", "VASP then ran DD-RSH-CAM on four of the defect's structures and on the perfect cell, with the atoms held. Those are the states that were stable in r²SCAN or might become so, and the hybrid hasn't tested any other charge. The valence-band top is the perfect cell's highest level, moved by r²SCAN's step from its k-point to the true top, and the gap of 3.8 eV is DD-RSH-CAM's by our DFT code. DD-RSH-CAM's share of exact exchange falls from 100% at short range to 22% at long range, which is the inverse of the crystal's electronic permittivity, and is half way between at 0.4 Å.", "Only its likeliest places were calculated, so a lower one may have been missed. Only the nearest neighbours are listed, so longer bonds may be left out.", "The remaining notes are on the crystal's structure and ground state.", "The gap in r²SCAN+rVV10 is typically 20 to 30% too narrow, by our tests."], "caution": "Some of these results are doubtful; see the notes after them.", "values": {"host_band_gap_eV": 3.79, "stable_charges": [1, -1], "transition_levels": [{"charges": "+1/-1", "above_valence_band_eV": 2.45, "below_conduction_band_eV": 1.35}]}, "structure": {"cell": {"a": 4.377, "c": 12.371}, "sites": [["Sr", "1a", 0, 0, 0], ["Sr", "1b", 0, 0, 0.5], ["Sr", "2h", 0.5, 0.5, 0.2549], ["Se", "1c", 0.5, 0.5, 0], ["Se", "2g", 0, 0, 0.2516], ["S", "1d", 0.5, 0.5, 0.5]], "relaxed_in": "r²SCAN+rVV10", "starting_structure": "a calculated one from the Open Quantum Materials Database"}, "ground_state": {"method": "r²SCAN+rVV10", "program": "our DFT code", "energy_above_hull_meV_per_atom": 8, "magnetic_order": "none"}, "notes_on_the_results": {"notes": ["As the Fermi level rises through the gap, the defect's charge goes from +1 to −1. (+1/−1) lies 2.45 eV above the valence-band top and 1.35 eV below the conduction-band bottom. It takes more than one electron at once (negative U), and there the charge 0 lies 0.70 eV higher.", "Counting from the valence-band top, the study from r²SCAN+rVV10's energies, in HSE06's gap of 3.1 eV, has (+1/−1) at 1.83 eV. That puts (+1/−1) 1.27 eV below HSE06's conduction-band bottom.", "At a charge of +1, it has 1 S at 1.36 Å. At a charge of −1, it has 4 Sr at 2.45 Å, 2 S at 2.88 Å and 2 Se at 2.90 Å.", "Another form of this crystal is 4 meV per atom lower, so this one may be unstable to a distortion that this supercell can't hold."]}, "run_times": {"this_property": ["Our DFT code, r²SCAN DFPT permittivity and Born charges with their ground state (8 atoms, 72 k-points, further k-points of its own for the field's response): 9 s on 16 vCPUs (AMD EPYC).", "Our DFT code, RPA@r²SCAN dielectric matrix at one q-point with its ground state (8 atoms, 4 k-points, 988 empty bands, 150 eV screening cutoff): 29 s on 16 vCPUs (Intel Xeon).", "Our DFT code, DD-RSH-CAM single point (8 atoms, 36 k-points): 32 s on 16 vCPUs (Intel Xeon).", "Our DFT code, r²SCAN single point, 2 runs (8 atoms): 12 s (36 k-points) and 19 s (144 k-points) on 4 vCPUs (Intel Xeon).", "Our DFT code, r²SCAN single point with band energies, 3 runs (8 atoms): from 10 s (36 k-points, bands at 8 k-points) to 16 s (36 k-points, bands at 40 k-points) on 4 vCPUs (Intel Xeon), summing to 39 s.", "Our DFT code, HSE06 single point (8 atoms, 36 k-points): 24 s on 16 vCPUs (Intel Xeon).", "Our DFT code, r²SCAN DFPT Γ-point phonons, permittivity and Born charges with their ground state (8 atoms, 72 k-points, further k-points of its own for the field's response): 55 s on 16 vCPUs (Intel Xeon).", "pydefect, finite-size charge corrections, 17 runs: 2 to 4 s each on 4 vCPUs, summing to 38 s.", "Its runs, timed or not, include those on the perfect crystal, and the semilocal search for the defect's structures."]}}